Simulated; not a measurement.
{"formula": "ZnWO4", "space_group": "P2/c", "property": "the optical frequencies, with the atoms that move in each", "method": {"name": "lattice dynamics at Γ, starting from the crystal as relaxed in PBE", "program": "our DFT code", "run_in": "PBE", "as_run": ["Our DFT code calculated the vibrations at Γ by perturbation theory in PBE, for the relaxed crystal."], "in_general": "The harmonic frequencies at the zone centre of the primitive cell are calculated in the ground state's own method and magnetic order, for a metal or an insulator. They leave out the longitudinal shift, anharmonicity and the rest of the zone, so they can't show that a crystal is stable. Against 15 or more crystals' measurements, r²SCAN's and HSE06's highest frequency was typically 2 or 3% off, more if soft. Our DFT code gives the force constants, or VASP the forces on displaced atoms, from which our own scripts take them. The scripts impose the crystal's symmetry and the acoustic sum rule, and find the modes."}, "notes": ["Our DFT code calculated the vibrations at Γ by perturbation theory in PBE, for the relaxed crystal."], "structure": {"cell": {"a": 4.733, "b": 5.826, "c": 4.956, "beta": 90.93}, "sites": [["Zn", "2e", 0, 0.183, 0.25], ["W", "2f", 0.5, 0.6812, 0.25], ["O", "4g", 0.2447, 0.1275, 0.5964], ["O", "4g", 0.285, 0.3944, 0.0623]], "relaxed_in": "PBE", "starting_structure": "a measured one from the Crystallography Open Database"}, "values": {"lowest_optical_vibration_at_Γ_in_cm⁻¹": 77, "highest_vibration_at_Γ_without_the_longitudinal_shift_in_cm⁻¹": 861}, "notes_on_the_results": {"notes": ["Optical vibrations at Γ in cm⁻¹, each with the element that has the largest share of its kinetic energy: 77 (74% W), 110 (69% Zn), 126 (51% Zn), 129 (74% Zn), 132 (79% Zn), 161 (73% Zn), 163 (76% Zn), 175 (61% W), 183 (73% O), 229 (82% O), 252 (83% O), 261 (42% W), 261 (98% O), 268 (70% O), 302 (99% O), 305 (98% O), 323 (84% O), 329 (97% O), 337 (91% O), 388 (98% O), 407 (100% O), 426 (98% O), 481 (98% O), 481 (97% O), 513 (100% O), 524 (89% O), 627 (95% O), 633 (97% O), 677 (97% O), 726 (89% O), 750 (91% O), 823 (99% O), 861 (97% O). In a polar crystal these are the transverse frequencies.", "Each element's frequency in cm⁻¹, if one of its atoms moved in every primitive cell, all in step, with the other atoms held, as a root mean square over sites and directions: Zn 155, W 244 and O 491. The root mean square of all the frequencies at Γ, with the three acoustic ones as zero, is 418 cm⁻¹."]}, "run_times": {"this_calculation": ["Our DFT code, PBE DFPT Γ-point phonons with their ground state (12 atoms, 108 k-points): 1.9 min on 16 vCPUs (Intel Xeon)."]}}